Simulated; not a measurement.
{"formula": "BaNiAuSn2", "space_group": "P4/nmm", "property": "optical response and colour of a metal", "method": {"name": "r²SCAN", "program": "dft", "known_error": "In our tests on 21 metals, its reflectance near 633 nm missed the measured one by 4 percentage points in the median, but by 19 to 28 in copper, TiN and AuAl₂, and in an earlier test by 38 in VN."}, "notes": ["The spectrum is that of independent particles, without local fields or spin–orbit coupling. The free electrons' damping isn't calculated, but taken as 0.1 eV. The transitions between bands are smeared by 0.1 eV, and their lifetimes, which would smooth peaks and dips, are left out.", "A reflectance is a flat surface's at normal incidence, and the colour is that of its mirror reflection in daylight. They and ε are means over polarisations. The film is free-standing and has that mean ε, and the sunlight is AM1.5G. The sphere is far smaller than the wavelength, and a value for a range is a mean over photon energy. The dip is the lowest clear local minimum from 390 to 750 nm, and its place is only rough.", "r²SCAN puts the filled d bands of Au too high, so any transitions from them begin too low, in a true metal by some tenths of an eV.", "The lowest plasmon is taken as the first energy at which ε₁ rises through zero with an ε₂ under 2, or under 5 if that zero is sharp. The strongest peak of energy loss can lie far higher. Over 8 eV ε₁ often grazes zero, so the plasmon can be many eV wide, and another zero could have counted. Its energy hasn't been tested against measurement."], "structure": {"origin_choice": 2, "cell": {"a": 4.744, "c": 10.603}, "sites": [["Ba", "2c", 0.25, 0.25, 0.2476], ["Ni", "2c", 0.25, 0.25, 0.6108], ["Au", "2a", 0.75, 0.25, 0], ["Sn", "2b", 0.75, 0.25, 0.5], ["Sn", "2c", 0.25, 0.25, 0.8546]], "relaxed_in": "r²SCAN", "starting_structure": "a calculated one from the Open Quantum Materials Database"}, "values": {"unscreened_plasma_energy_of_free_electrons_eV": 4.72, "least_unscreened_plasma_energy_over_polarisations_eV": 4.3, "polarisation_of_plasmon_and_onset": "across c", "lowest_plasmon_eV": 11.14, "interband_onset_eV": null, "reflectance_percent": {"450 nm": 37, "550 nm": 52, "633 nm": 61, "650 nm": 61}, "permittivity_at_633_nm": {"ε1": -6.6, "ε2": 13}, "dip_in_reflectance": {"wavelength_nm": 420, "reflectance_percent": 35}, "interband_ε2": {"0.5 eV": 42, "0.75 eV": 39, "1 eV": 29, "1.25 eV": 22, "1.5 eV": 19, "2 eV": 12, "3 eV": 8.5, "5 eV": 6.6}, "plasmonic_quality_−ε1/ε2_at_633_nm": 0.52, "colour_CIELAB": {"L*": 77, "a*": 2, "b*": 15, "C*": 15}, "sunlight_absorbed_by_an_opaque_piece_percent": 40, "daylight_through_a_10_nm_film_percent": 39, "width_of_hyperbolic_range_eV": 0.0, "absorption_of_a_small_sphere_in_water_um2_per_um3": {"400 to 700 nm": 25, "700 to 1350 nm": 6.1}, "mean_interband_ε2_from_800_to_2500_nm": 30}, "ground_state": {"method": "r²SCAN", "program": "dft", "energy_above_hull_meV_per_atom": 70, "magnetic_order": "none"}, "notes_on_the_results": {"notes": ["The free electrons' plasma energy is 4.72 eV (4.9 across c and 4.3 along c). The plasmon is given for light polarised across c, where the crystal conducts best. That polarisation's ε₁ first rises through zero at 2.82 eV, but with an ε₂ of 8.7 that is too damped to count as a plasmon. The lowest zero that is sharp, or has little loss, is the plasmon at 11.14 eV.", "Up to 8 eV, the mean ε₂ of the transitions between bands has a local peak of 11 at 3.3 eV. For light polarised across c, the ε₂ of the transitions between bands is already over 1 at 0.3 eV, the lowest energy that is looked at, so no onset is given. A clear window, in which it stays under 1 just above the plasmon, is looked for only where the plasmon lies under 5 eV.", "At 633 nm, depending on the polarisation, it reflects 59% across c and 64% along c, a contrast of 5 points.", "Between 0.5 and 5 eV, a small sphere of it in water absorbs with its most prominent peak at 2.64 eV, where its cross-section for each volume is 31 μm² per μm³ and ε is 0.16 + 5.4i for the polarisation that absorbs most. By 5 eV that cross-section has risen further, to 64. The sphere's plasmon needs ε₁ near −3.5 and a small ε₂.", "From 3.26 eV to 5.17 eV, ε₁ is negative for one polarisation and positive for another, and that is the widest of several such stretches. But to count as hyperbolic it has to be larger in size than ε₂ in both, and no such range is 0.05 eV wide. Within that stretch it comes nearest at 3.42 eV, where ε is −1.9 + 12i across c and 1.4 + 8.5i along c."]}, "run_times": {"this_property": ["r²SCAN single point with independent-particle optics (10 atoms, 256 k-points, 128-point k-mesh for the optics, 165 bands, k·p interpolation between the k-points): 2.5 min on 4 vCPUs (AMD EPYC)."]}}